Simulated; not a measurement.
{"material": "amorphous SiO₂/largely crystalline HfO₂ with an oxide layer of 75% Th and 25% Mo", "family": "dipole layers between amorphous silica and largely crystalline hafnia", "design": {"dopant": "Mo", "codopant": "Th", "share": 75}, "added_cations_1e14_per_cm2": {"Mo": 1.81, "Th": 5.44}, "method": "Learned potentials made this structure. NEP89 quenched the two films, and PET-MAD relaxed them, and then, with every mass set to 25 u, melted the middle of the stack at 5000 K, held it at 3200 K for 4.5 ps, cooled it to 1400 K in 9 ps and then to 100 K, and relaxed it. r²SCAN at 500 eV (PAW, Γ point, dipole correction) then relaxed it for up to 12 steps, towards 0.12 eV/Å. Atoms tagged 0 stayed where the potentials put them, and those tagged 2 moved as one body. The undoped stacks' and crystalline oxides' values were calculated beforehand in the DFT code, with the same PAW files. A threshold shift is the vacuum step of a blank, which is the same stack with a layer of HfO₂, less this stack's.", "check_against_measurements": "This method missed its check: for six elements, differences between mean shifts were 0.32 V off, where 0.25 was allowed and predicting no change gives 0.44. That supports a large change's direction, and not its size. The other quantities are unchecked. No measured shift was compared for Mo. No measured shift was compared for Th.", "limits": "There is no silicon channel, gate metal or fixed charge, and the layer was put at the interface by hand. The potentials have no explicit long-range electrostatics. PET-MAD's energies favour large dipoles more than r²SCAN's do, so it probably exaggerates differences between layers. The slab's free faces can set its gap. The melt's height is fixed by an assumed volume for each oxide, which the added thickness mostly repeats.", "note": "This is one small glass. Its step scatters from glass to glass by 0.6 to 1.2 V, depending on the layer, so only the mean of many is a prediction. A state's shares are as the DFT code divides it among the atoms, and another division would give other shares.", "zero_of_the_shifts": "The blank only adds HfO₂ to HfO₂, which should shift nothing, yet its vacuum step lies 0.26 ± 0.05 V from that of the stack with no layer, for an unknown cause. So the zero of these shifts is unsure by about that much, and those from the blank were mostly more negative than the measured ones.", "threshold_shift_of_all_cells_V": {"mean": -0.302, "standard_error": 0.068, "cells": 125, "mean_from_the_stack_with_no_layer": -0.033}, "r2SCAN": {"vacuum_step_hafnia_less_silica_eV": -1.458, "slab_gap_eV": 2.742, "highest_filled_state_shares": {"O": 0.93, "Si": 0.0, "Hf": 0.03, "Mo": 0.0, "Th": 0.03}, "lowest_empty_state_shares": {"O": 0.38, "Si": 0.0, "Hf": 0.03, "Mo": 0.56, "Th": 0.04}, "threshold_shift_V": -0.372, "largest_force_left_eV_per_angstrom": 0.099, "dopants": {"Mo": {"effective_coordination_number": 4.55, "oxygen_bond_angstrom": 1.833, "share_of_its_oxygens_on_Si": 0.2, "share_of_its_oxygens_on_Hf": 0.3}, "Th": {"effective_coordination_number": 5.65, "oxygen_bond_angstrom": 2.332, "share_of_its_oxygens_on_Si": 0.21, "share_of_its_oxygens_on_Hf": 0.62}}, "Si_O_Si_bridges": 44, "oxygens_on_one_Si": 8, "O_O_bonds": 0}, "structure_from_the_learned_potentials": {"cell_angstrom": [10.5, 10.5, 30.0], "elements": "O O Si O O Si O O O O Si Si O Si O O Si Si Si O Si O O O Si Si O O O O Si Si O O O O Si O O O O O Si O Si Si O Si O O O O Si O O O O O O O O Si O Si Si Si O O Si O O O O O Hf O O O O O O Hf Hf Hf Hf O Hf Hf O O O O O O O Hf O Hf O O O O O O Hf O Hf Hf O O Hf O Hf O O O O O Hf Hf Hf O O Hf O O O Hf O O O Hf Hf O O Hf O O O O Hf Hf O O Mo O O O O O Th O O O Th O O Th Mo O O Th O O Th O O Th O O", "tags": "10011100110111100111001010010100011010000001010000110001011001111111010121122121211112211111222221211221122211222122111111112222111221221211222211111111111111111111111111", "positions_angstrom": [[0.536, 2.606, 11.248], [4.109, 6.675, 7.547], [1.584, 4.051, 8.07], [9.461, 8.978, 11.896], [4.332, 6.123, 11.086], [2.015, 3.138, 10.738], [2.352, 7.379, 5.794], [8.678, 5.124, 7.687], [2.807, 3.442, 12.097], [8.873, 3.328, 9.761], [1.629, 8.667, 6.514], [6.726, 6.38, 13.055], [1.077, 7.93, 10.765], [1.245, 9.036, 9.587], [5.419, 1.531, 15.396], [1.655, 8.47, 8.14], [7.398, 9.168, 8.603], [7.018, 3.579, 12.504], [6.284, 0.967, 14.142], [0.692, 9.674, 16.957], [3.836, 0.393, 6.372], [2.869, 3.189, 7.602], [5.188, 6.805, 13.458], [0.127, 3.354, 7.906], [3.906, 6.994, 12.444], [7.943, 5.652, 6.323], [7.91, 9.407, 5.503], [10.379, 9.931, 9.605], [6.96, 10.434, 7.683], [4.627, 0.329, 10.794], [5.672, 6.67, 7.967], [6.789, 10.482, 6.062], [5.194, 10.15, 5.822], [2.486, 9.977, 9.922], [2.558, 6.479, 13.168], [5.534, 3.272, 6.728], [9.181, 10.023, 10.711], [0.074, 8.82, 6.026], [6.182, 8.06, 8.662], [6.534, 6.389, 6.635], [7.602, 4.289, 5.451], [2.514, 9.981, 6.12], [3.943, 3.288, 6.373], [2.807, 2.002, 9.93], [9.007, 8.393, 6.229], [0.329, 8.154, 12.215], [3.984, 0.674, 7.977], [2.973, 6.073, 6.541], [8.116, 2.613, 7.354], [3.692, 1.853, 5.618], [9.001, 1.04, 11.196], [1.769, 4.328, 9.675], [9.042, 3.619, 8.202], [3.614, 4.779, 5.718], [7.008, 1.477, 5.418], [0.025, 6.769, 12.985], [8.846, 6.849, 5.676], [6.484, 2.208, 13.133], [6.095, 3.97, 11.194], [8.65, 8.45, 7.827], [5.913, 5.393, 8.935], [3.544, 0.628, 9.576], [5.592, 10.248, 13.279], [9.42, 2.589, 11.092], [4.276, 10.205, 12.284], [5.771, 5.465, 10.597], [7.64, 7.372, 13.886], [6.864, 6.401, 11.413], [7.038, 2.917, 6.188], [7.759, 9.613, 10.075], [1.665, 5.462, 7.292], [1.16, 9.056, 13.234], [0.685, 6.109, 24.576], [7.576, 0.22, 14.799], [3.718, 4.519, 20.183], [8.326, 7.85, 22.567], [5.605, 0.855, 22.762], [4.361, 6.285, 21.007], [8.37, 2.599, 24.522], [4.489, 9.596, 20.945], [0.68, 2.609, 24.581], [6.0, 5.883, 18.147], [2.95, 7.704, 20.396], [3.302, 7.311, 17.153], [8.683, 4.65, 16.934], [0.678, 9.612, 24.582], [7.078, 4.35, 24.149], [8.464, 7.918, 20.38], [9.06, 8.731, 15.958], [10.083, 5.733, 15.444], [7.091, 2.018, 19.807], [2.002, 0.855, 18.831], [8.326, 4.348, 22.564], [8.37, 9.596, 24.528], [5.605, 4.355, 22.759], [1.828, 7.86, 24.153], [0.355, 0.857, 22.765], [3.394, 0.731, 20.439], [3.076, 7.866, 22.566], [9.773, 9.589, 20.893], [1.984, 9.556, 20.537], [8.326, 0.847, 22.569], [5.605, 7.858, 22.761], [1.966, 5.897, 20.426], [5.759, 9.405, 19.155], [0.353, 7.86, 22.766], [4.49, 2.606, 23.048], [7.076, 7.851, 24.152], [0.829, 3.048, 17.221], [6.802, 7.402, 19.345], [1.826, 0.86, 24.156], [8.375, 6.094, 24.522], [9.741, 2.604, 23.05], [9.432, 2.678, 20.92], [5.929, 2.603, 24.576], [3.121, 9.611, 24.526], [7.296, 9.718, 20.406], [2.298, 4.688, 15.077], [7.494, 3.801, 20.565], [10.315, 7.44, 16.925], [0.605, 9.622, 19.055], [5.824, 4.513, 19.787], [4.178, 8.203, 18.815], [8.607, 0.799, 20.388], [3.076, 4.358, 22.563], [3.126, 6.11, 24.517], [3.123, 2.613, 24.525], [9.743, 6.104, 23.05], [2.697, 1.426, 16.152], [9.416, 6.171, 20.931], [10.342, 5.591, 17.871], [9.739, 9.607, 23.053], [7.074, 0.85, 24.153], [6.726, 10.05, 17.481], [5.932, 6.104, 24.573], [4.493, 6.107, 23.044], [3.908, 5.643, 18.38], [0.355, 4.355, 22.765], [4.213, 2.57, 20.942], [3.936, 3.081, 17.779], [1.83, 4.358, 24.151], [4.488, 9.607, 23.052], [5.928, 9.603, 24.58], [3.076, 0.864, 22.57], [1.003, 5.675, 14.223], [3.17, 0.577, 13.163], [8.43, 2.598, 16.596], [0.477, 4.207, 13.447], [8.452, 4.399, 18.992], [4.739, 0.673, 18.91], [2.136, 2.596, 13.971], [8.602, 3.371, 12.234], [3.85, 8.624, 12.19], [3.819, 8.945, 16.113], [6.074, 2.033, 17.438], [1.7, 7.828, 18.502], [7.891, 6.5, 16.936], [2.118, 9.703, 15.018], [2.325, 2.286, 17.696], [2.103, 3.358, 19.535], [1.605, 7.323, 15.837], [6.856, 8.389, 15.644], [6.584, 4.265, 17.121], [6.939, 4.828, 13.544], [0.269, 4.614, 19.82], [9.616, 8.184, 18.75], [5.284, 6.931, 16.606], [9.41, 0.6, 16.203], [9.637, 0.601, 18.684], [0.536, 1.131, 14.704]]}, "structure_after_r2SCAN": {"cell_angstrom": [10.5, 10.5, 30.0], "elements": "O O Si O O Si O O O O Si Si O Si O O Si Si Si O Si O O O Si Si O O O O Si Si O O O O Si O O O O O Si O Si Si O Si O O O O Si O O O O O O O O Si O Si Si Si O O Si O O O O O Hf O O O O O O Hf Hf Hf Hf O Hf Hf O O O O O O O Hf O Hf O O O O O O Hf O Hf Hf O O Hf O Hf O O O O O Hf Hf Hf O O Hf O O O Hf O O O Hf Hf O O Hf O O O O Hf Hf O O Mo O O O O O Th O O O Th O O Th Mo O O Th O O Th O O Th O O", "tags": "10011100110111100111001010010100011010000001010000110001011001111111010121122121211112211111222221211221122211222122111111112222111221221211222211111111111111111111111111", "positions_angstrom": [[0.621, 2.623, 11.211], [4.109, 6.675, 7.547], [1.584, 4.051, 8.07], [9.518, 8.988, 11.882], [4.478, 6.227, 11.044], [2.092, 3.166, 10.713], [2.352, 7.379, 5.794], [8.678, 5.124, 7.687], [2.95, 3.53, 12.011], [8.898, 3.308, 9.759], [1.629, 8.667, 6.514], [6.905, 6.419, 12.994], [1.131, 7.953, 10.736], [1.291, 9.071, 9.581], [5.748, 1.604, 15.32], [1.655, 8.47, 8.14], [7.398, 9.168, 8.603], [7.148, 3.645, 12.434], [6.559, 1.051, 14.034], [1.124, 9.747, 16.782], [3.836, 0.393, 6.372], [2.869, 3.189, 7.602], [5.388, 6.908, 13.398], [0.127, 3.354, 7.906], [4.111, 7.098, 12.393], [7.943, 5.652, 6.323], [7.91, 9.407, 5.503], [10.432, 9.978, 9.604], [6.96, 10.434, 7.683], [4.78, 0.35, 10.699], [5.672, 6.67, 7.967], [6.789, 10.482, 6.062], [5.194, 10.15, 5.822], [2.556, 9.98, 9.932], [2.756, 6.595, 13.077], [5.534, 3.272, 6.728], [9.229, 10.048, 10.708], [0.074, 8.82, 6.026], [6.182, 8.06, 8.662], [6.534, 6.389, 6.635], [7.602, 4.289, 5.451], [2.514, 9.981, 6.12], [3.943, 3.288, 6.373], [2.877, 2.008, 9.933], [9.007, 8.393, 6.229], [0.419, 8.209, 12.192], [3.984, 0.674, 7.977], [2.973, 6.073, 6.541], [8.116, 2.613, 7.354], [3.692, 1.853, 5.618], [9.065, 1.061, 11.222], [1.808, 4.349, 9.655], [9.042, 3.619, 8.202], [3.614, 4.779, 5.718], [7.008, 1.477, 5.418], [0.218, 6.808, 12.957], [8.846, 6.849, 5.676], [6.582, 2.256, 12.978], [6.209, 4.015, 11.143], [8.65, 8.45, 7.827], [5.913, 5.393, 8.935], [3.602, 0.635, 9.571], [5.872, 10.293, 13.199], [9.511, 2.603, 11.084], [4.538, 10.286, 12.218], [5.883, 5.508, 10.573], [7.88, 7.382, 13.782], [7.018, 6.422, 11.351], [7.038, 2.917, 6.188], [7.806, 9.64, 10.06], [1.665, 5.462, 7.292], [1.261, 9.163, 13.155], [1.388, 6.34, 24.399], [7.93, 0.396, 14.601], [4.312, 4.723, 20.068], [9.028, 8.081, 22.39], [6.307, 1.086, 22.585], [5.044, 6.506, 20.829], [9.072, 2.829, 24.345], [5.147, 9.835, 20.77], [1.382, 2.84, 24.404], [6.555, 6.126, 18.04], [3.606, 7.902, 20.222], [3.793, 7.44, 17.008], [9.169, 4.804, 16.831], [1.38, 9.842, 24.405], [7.78, 4.58, 23.972], [9.081, 8.137, 20.23], [9.417, 8.896, 15.743], [10.404, 5.821, 15.37], [7.718, 2.209, 19.626], [2.532, 1.041, 18.72], [9.028, 4.578, 22.387], [9.072, 9.826, 24.351], [6.307, 4.585, 22.582], [2.53, 8.091, 23.976], [1.057, 1.088, 22.588], [3.991, 0.951, 20.267], [3.778, 8.097, 22.389], [10.44, 9.809, 20.717], [2.642, 9.748, 20.39], [9.028, 1.077, 22.392], [6.307, 8.088, 22.584], [2.598, 6.089, 20.317], [6.379, 9.613, 19.022], [1.055, 8.09, 22.589], [5.192, 2.836, 22.871], [7.778, 8.081, 23.975], [1.318, 3.33, 17.166], [7.402, 7.625, 19.247], [2.528, 1.09, 23.979], [9.077, 6.325, 24.345], [10.443, 2.835, 22.874], [10.081, 2.894, 20.744], [6.631, 2.834, 24.399], [3.823, 9.842, 24.35], [7.95, 9.947, 20.235], [2.654, 4.799, 14.962], [8.055, 3.974, 20.432], [10.653, 7.613, 16.748], [1.234, 9.783, 18.9], [6.406, 4.686, 19.618], [4.844, 8.371, 18.616], [9.261, 1.02, 20.202], [3.779, 4.588, 22.386], [3.828, 6.34, 24.34], [3.826, 2.843, 24.348], [10.445, 6.334, 22.873], [3.039, 1.498, 16.111], [10.102, 6.42, 20.766], [10.853, 5.821, 17.755], [10.441, 9.837, 22.877], [7.777, 1.08, 23.976], [7.303, 10.245, 17.314], [6.635, 6.334, 24.396], [5.195, 6.337, 22.868], [4.434, 5.82, 18.261], [1.057, 4.585, 22.588], [4.886, 2.778, 20.779], [4.413, 3.289, 17.49], [2.533, 4.588, 23.974], [5.191, 9.838, 22.875], [6.63, 9.833, 24.403], [3.778, 1.094, 22.393], [1.301, 5.743, 14.134], [3.466, 0.675, 13.091], [8.877, 2.733, 16.52], [0.756, 4.24, 13.438], [9.01, 4.603, 18.895], [5.311, 0.873, 18.731], [2.478, 2.706, 13.961], [8.742, 3.438, 12.229], [4.035, 8.73, 12.192], [4.27, 9.008, 15.865], [6.546, 2.271, 17.301], [2.355, 8.042, 18.425], [8.407, 6.698, 16.875], [2.472, 9.725, 14.834], [2.804, 2.498, 17.58], [2.714, 3.5, 19.443], [1.994, 7.416, 15.73], [7.197, 8.574, 15.462], [7.098, 4.486, 16.999], [7.033, 4.866, 13.495], [0.874, 4.841, 19.636], [10.188, 8.391, 18.594], [5.789, 7.057, 16.452], [9.793, 0.689, 16.09], [10.234, 0.773, 18.494], [0.924, 1.222, 14.628]]}, "run_times": ["melt and quench of 2 cells with the learned potential PET-MAD, 64 runs (170 atoms): 2,316 to 6,025 s each on 4 vCPUs (AMD EPYC, Intel Xeon).", "r²SCAN relaxation, 127 runs (170 atoms): 137 to 1,621 s each on 16 vCPUs (AMD EPYC, Intel Xeon).", "HSE06 single point, 4 runs (170 atoms): 528 to 2,302 s each on 16 vCPUs (AMD EPYC, Intel Xeon)."]}